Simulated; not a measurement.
{"formula": "RuInSn", "space_group": "P4/nmm", "property": "relaxed structure and formation energy", "method": {"name": "r²SCAN", "program": "dft", "known_error": "On alloys and other crystals with few anions or none in our tests, it missed measured formation enthalpies by 0.05 eV per atom and volumes by 1.5% on average. Its competing phases and elements may have used any of our builds. Put on one zero, their energies agreed within 0.13 meV per atom in nine of ten, but about one magnetic run in fifty ended in another state."}, "notes": ["A learned potential took the relaxation's first steps, and DFT finished it. No distortion of lower symmetry was looked for, except any that an order of spins or orbitals brings, so the crystal may be unstable against one.", "The values with spin–orbit coupling rest on a further run, with no atom moved. All the others leave it out.", "The hull is built from a list of measured and predicted phases of these elements, in the same method. Most of those were relaxed by a learned potential and then loosely by DFT, which in a few left the potential's cell as it was.", "In our tests the cohesive energies of 22 transition metals missed by 0.4 eV per atom on average, and a compound carries its elements' errors in proportion.", "The states at the Fermi level are averaged over about 0.1 eV.", "The formation energy is relative to hcp Ru, tetragonal In and grey Sn.", "Our list of phases has no other structure of this formula, so none was compared.", "r²SCAN puts grey tin, the reference for Sn, about 0.1 eV per atom too far below white tin, the metal (against the real difference in Mehl et al., arXiv:2010.07168). So a metal's formation energy can be about 0.1 eV too high for each Sn atom, as our fit to measured intermetallics also finds, with a wide scatter. That changes its energy above the hull only where elemental Sn is a competing phase."], "values": {"formation_energy_eV_per_atom": -0.156, "energy_above_hull_meV_per_atom": 36, "cohesive_energy_eV_per_atom": 4.14, "band_gap_eV": 0.0, "states_at_fermi_level_per_eV_per_atom": 0.29, "unenhanced_sommerfeld_coefficient_mJ_per_K2_per_mol_of_atoms": 0.68, "density_g_per_cm3": 9.07, "volume_Å3_per_atom": 20.42, "magnetic_order": "none", "formation_energy_with_spin_orbit_eV_per_atom": -0.156, "band_gap_with_spin_orbit_eV": 0.0, "states_at_fermi_level_with_spin_orbit_per_eV_per_atom": 0.29, "dimensions_of_bonding": 3, "is_polar": false, "nearest_neighbours_Å": {"Ru–Sn": 2.73, "Ru–In": 2.8}, "neighbours": {"Ru": "4 Sn at 2.73 Å, 4 In at 2.80 Å and 4 Ru at 3.16 Å [distorted cuboctahedron]", "In": "4 Ru at 2.80 Å and 6 Sn (1 at 2.87, 4 at 3.17 and 1 at 3.25 Å)", "Sn": "4 Ru at 2.73 Å and 6 In (1 at 2.87, 4 at 3.17 and 1 at 3.25 Å)"}, "lowest_mixture_of_other_formulas": [{"formula": "Ru2Sn3", "space_group": "P-4c2", "share_of_atoms": 0.556, "formation_energy_eV_per_atom": -0.151, "structure_is_from": "the Materials Project"}, {"formula": "RuIn3", "space_group": "P4_2/mnm", "share_of_atoms": 0.444, "formation_energy_eV_per_atom": -0.243, "structure_is_from": "the Materials Project"}], "energy_above_that_mixture_meV_per_atom": 36}, "structure": {"origin_choice": 2, "cell": {"a": 4.474, "c": 6.12}, "sites": [["Ru", "2a", 0.75, 0.25, 0], ["In", "2c", 0.25, 0.25, 0.2755], ["Sn", "2c", 0.25, 0.25, 0.7452]], "relaxed_in": "r²SCAN", "before_relaxation": {"source": "a calculated one from the Alexandria database", "space_group": "P4/nmm", "origin_choice": 2, "cell": {"a": 4.508, "c": 6.184}, "sites": [["Ru", "2a", 0.75, 0.25, 0], ["In", "2c", 0.25, 0.25, 0.2763], ["Sn", "2c", 0.25, 0.25, 0.7454]]}}, "notes_on_the_results": {"notes": ["No lower state came from starting with parallel spins."]}, "run_times": {"relaxation_and_ground_state": ["The learned potential PET-MAD, first guess at the structure, which DFT may not use (6 atoms): 11 s on 4 vCPUs (Intel Xeon).", "r²SCAN single point, 5 runs (6 atoms): from 6 s (256 k-points, light settings) to 12 s (256 k-points, spin-polarised, light settings) on 4 vCPUs (AMD EPYC), summing to 45 s.", "r²SCAN relaxation (6 atoms, 294 k-points, 6 steps): 13 s on 4 vCPUs (AMD EPYC).", "r²SCAN single point with band energies (6 atoms, 392 k-points, bands at 186 k-points): 17 s on 4 vCPUs (AMD EPYC).", "r²SCAN single point with density of states (6 atoms, 245 k-points, 1,960-point k-mesh for the density of states): 13 s on 4 vCPUs (AMD EPYC).", "r²SCAN+SOC single point with density of states (6 atoms, 245 k-points, 1,960-point k-mesh for the density of states): 15 s on 16 vCPUs (AMD EPYC).", "Together these used 11 vCPU-minutes."]}}